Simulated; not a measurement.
{"formula": "CaSnB2S6", "space_group": "R-3", "property": "effective masses", "method": {"name": "r²SCAN without spin–orbit coupling or phonons, as the bare bands' conductivity masses, averaged over each edge's carriers at 300 K", "program": "The DFT code and BoltzTraP2 26.3.1", "known_error": "In our tests against HSE06 with spin–orbit coupling, r²SCAN's mean masses were 8% off for the electrons of 12 semiconductors and 13% off for the holes of nine, which were mostly too light."}, "notes": ["A carrier's mass is the harmonic mean over directions.", "The distance to the next band is the least at one k-point, among the states within 0.1 eV of the edge.", "Spin–orbit coupling on its heavy atoms can change the masses markedly.", "Spin–orbit coupling splits a degenerate valence top, and can make the holes' density-of-states mass lighter.", "Coordinates of k are in the reciprocal axes of the conventional cell.", "The remaining notes are on the crystal's structure and ground state.", "The gap in r²SCAN is typically 20 to 30% too narrow, by our tests."], "structure": {"cell": {"a": 6.062, "c": 19.936}, "sites": [["Ca", "3a", 0, 0, 0], ["Sn", "3b", 0, 0, 0.5], ["B", "6c", 0, 0, 0.2381], ["S", "18f", 0.0118, 0.3039, 0.2429]], "relaxed_in": "r²SCAN", "starting_structure": "a calculated one from the Open Quantum Materials Database"}, "values": {"electron_mass_mₑ": 0.75, "electron_masses_by_direction_mₑ": {"in the ab plane": 0.57, "along c": 1.9}, "electron_density_of_states_mass_mₑ": 0.85, "effective_density_of_conduction_states_at_300_K_per_cm3": 2e+19, "conduction_bottom_at": "zone-boundary point k = (0, 0, 1.5)", "distance_to_the_next_conduction_band_eV": 1.6, "hole_mass_mₑ": 0.95, "hole_masses_by_direction_mₑ": {"in the ab plane": 0.77, "along c": 1.8}, "hole_density_of_states_mass_mₑ": 1.7, "effective_density_of_valence_states_at_300_K_per_cm3": 5.6e+19, "valence_top_at": "Γ", "distance_to_the_next_valence_band_eV": 0.0}, "ground_state": {"method": "r²SCAN", "program": "dft", "energy_above_hull_meV_per_atom": 74, "magnetic_order": "none"}, "notes_on_the_results": {"notes": ["Two bands meet at the valence top, to within 5 meV."]}, "run_times": {"this_property": ["r²SCAN single point with band energies (10 atoms, 4×4×4 k-mesh, bands at 43 k-points): 13 s on 4 vCPUs (AMD EPYC).", "r²SCAN single point with band energies, 5 runs (10 atoms, 4×4×4 k-mesh): from 7 s (bands at 119 k-points) to 13 s (bands at 320 k-points) on 16 vCPUs (AMD EPYC), summing to 49 s.", "BoltzTraP2, band interpolation and Boltzmann transport (10 atoms, 5 bands, 671 irreducible k-points): 19 s on 4 vCPUs (AMD EPYC).", "Together these used 15 vCPU-minutes."]}}